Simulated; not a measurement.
{"film": "amorphous In–Mg oxide (In:Mg = 5:1)", "defect": "a proton", "series": "Protons in whole cells of amorphous oxides, from film to film", "method": "Plane-wave PAW DFT in our DFT code, at the one k-point (¼, ¼, ¼) and at the film's own fixed lattice. r²SCAN found the structures, with the middle of a smooth cutoff at 330 eV in the searches and then at 540 eV. HSE06, DD-PBE0 and HISS are single points at those structures, at 510 eV. DD-PBE0 has 1/ε∞ = 0.254 of exact exchange, by the film's calculated ε∞, and HISS is a double range-separated hybrid. An even number of electrons was relaxed without spin, and then tested for a lower magnetic state in r²SCAN, but not in the hybrids. \"HSE06, relaxed\" has each structure converged again in HSE06. The search alone was at the k-point (½, ½, ½). A site is named by the metals about its O in the perfect film. The proton was relaxed from three starts on every O, and from more on the lower ones, with no anneal of the film. The hydride was relaxed in holes throughout the cell, and again about the lowest. A minimum or a hop wasn't kept if its atoms that move over 0.5 Å are 20 or more, and form a chain across the cell, and so join their own images. A glass can relax for good when it's disturbed. So at low or limiting minima the defect was undone and the film relaxed, and any gain of over 0.05 eV was added back there, and at each minimum that is nearer to that film than to the first. That test can miss a gain, so a low site may still owe some of its depth to one. It can also find a gain that a form hadn't taken, which puts that form too high. At −1, H was also searched throughout the cell as a hydroxyl beside two electrons that metals trap, mostly by drawing two metals together as the O between them made way, or by making room for a lone pair on any Sn, Sb or Ge. That search was at (¼, ¼, ¼), and passed over any form whose undoing left the glass itself lower. Each such form has its own correction for images. It had no hops, so how fast it arises is unknown. Hops between those minima were then tried in rounds, the likeliest to carry the flow first, by nudged elastic bands or from guessed saddles, and each saddle was converged and relaxed down both sides. It gets the lesser of their gains, and lies no lower than either. A converged elastic band also joins its own ends, at its top, and a low one that failed to was run longer, with twice the images. A band can step over a narrow saddle or a gain, or pass through a minimum or a hop that spans the cell, and so may join its ends too low. The search paired only minima whose O lie within 3.5 Å in the perfect film, and tried at most two hops between two O. But the film can shift two O together, so a last stage also allowed pairs whose O lie further apart, and any hop that was guessed to be low. It tried those that were likely to lower the way across, in up to six rounds. The long-range barrier is the top of the lowest way that was found from a site to its own periodic image, over the cell's lowest site, without the zero-point energy. The diffusivity D is that of one defect in equilibrium on the whole periodic network, as the mean of three axes. The search aims at the lowest way in any direction, so D is often that of one channel, which repeats from cell to cell. Rates are from harmonic transition-state theory with quantum modes and no thermal expansion, times Skodje and Truhlar's tunnelling factor for a parabolic barrier. A prefactor is one saddle's rate divided by exp(−barrier/kT), so it includes the zero-point energy, which the barrier leaves out. Every method's rate has r²SCAN's prefactor, in which any other mode within 15 cm⁻¹ of zero counts as 15. The modes are the whole cell's, at the search's settings. A site's share of the time includes its vibrations' free energy, and a rate from the lowest site counts only for that site's share. Only the sites and saddles that matter most were converged at 540 eV, and have their own hybrids and modes. The rest keep the search's energies, moved as those moved on average, though a hybrid can reorder them by a few tenths of an eV. A step's free energy is never taken as lower than that of either end. Where unconverged minima more than halved D in that way, the weightiest were converged too. A missed hop would make D too low, and a missed deeper site too high. A real film also has rarer and deeper sites than one cell, and other defects that trap, so fewer defects should move more slowly there. A formation energy has the Fermi level at the same method's conduction edge, with the atoms at rest, counts O from ½O₂ and H from ½H₂, and has Kumagai and Oba's correction for a charge's images, as the mean over the cell's converged structures at that charge. The level is the Fermi level at which the lowest forms that were found at the two charges tie, wherever they lie in the cell. It's counted from that edge, so one in the gap is negative. D at the edge is for the Fermi level at the conduction edge, if the proton freely becomes the cell's lowest hydride or, where that was searched, its lowest hydroxyl beside two trapped electrons, which are assumed not to move. It counts H's own three modes in each. A hydride can in fact hop, which may raise it by several decades where the (+1/−1) level is in the gap, while a lower form at −1 would lower it. A metal counts as bonded to O and to H within 2.65 and 2.45 Å for In and 2.65 and 2.45 Å for Mg. A bond to O is broken or made if it passes that by 0.15 Å on both sides. Each quantity is over those cells that have it.", "film's_making": "The film is modelled by 6 cubic and periodic cells of 145 atoms, with no surface and no hydrogen of their own. They're fully oxidised (In at +3, Mg at +2), so no cation dopes them, and they have no carriers. A learned potential cooled each from a melt, at 30 K/ps from 1,900 to 700 K, at no pressure. Its cations began mixed at random, and cells so small can't show whether they would separate. 2 more of this film's cells were dropped for beginning to crystallise. r²SCAN relaxed the cells to zero pressure, though a cube keeps a shear stress, mostly of 1 to 2 GPa, and aged them: it put a vacancy (neutral, and +2) or a proton at each O, or a hydride beside each metal atom, relaxed, undid that and relaxed again, and kept forms that were over 0.04 eV lower with no O–O or metal–metal bond. A wider search can still find lower ones. A sputtered or ALD film isn't made so, and its structure may differ.", "known_errors": {"sites": "The following tests are of the same methods in amorphous In–Ga–Zn oxides, and not in this film. In six cells of different compositions, r²SCAN's search for the proton went on with more starts at every O and about 70% more hops, which lowered the lowest site in one, by 0.06 eV. An anneal by a learned potential, of 32 ps at up to 900 K, then led to a deeper site in two, by 0.12 and 0.18 eV (9 and 15% of the long-range barrier), or in all six, by up to 0.5, if changes that span the cell count. None of those cells was of lowered density. Some of a site's depth in a hybrid may be a gain of the film's that r²SCAN lacks. The remaining tests were of defects at single sites in such films. Forms in five compositions were relaxed again in cells eight times as large, in r²SCAN at the lower cutoff and with no new search. Some bare vacancies then gave their electrons to the band, and fell by 0.4 to 1.5 eV (30% of r²SCAN's gap or more), so the small cell can hold forms that a film wouldn't. They were all three neutral ones whose filled level lay within 0.3 eV of the conduction edge, three of 13 from there to 0.7, and seven of nine at +1 within 0.6, but none of 13 deeper forms. With electrons kept at the defect, 39 levels moved by 0.05 eV (root mean square; 4% of that gap), and 81 formation energies by 0.06, but 20 others, in which more than five atoms move over 0.5 Å, by 0.18 (15%). At the same structures, 16 r²SCAN levels differed in VASP by 0.04 eV, and 40 formation energies by 0.07 (root mean squares; 3 and 5% of the gap). From each method's conduction edge, 29 levels lay on average 0.57 eV higher in r²SCAN than in the RPA with G₀W₀'s edge, and 0.40 higher in HSE06 (19 and 14% of G₀W₀'s gap). DD-PBE0's and HISS's differed from the RPA's by 2 and 5% of it (root mean squares), though their gaps are 17% wider. Those tests were made before the hydroxyl was searched at −1. With about twice the starts its energy stayed within 0.05 eV at 17 of 24 sites, fell at six, by up to 0.3 eV (about 25% of r²SCAN's gap), and rose at one, by 0.4. A site then also starts from the whole cell's other minima, which lowered about one in eight, by a median of 0.3 eV and up to 1.2. Others may be missed by as much. In cells eight times as large, 20 forms with two electrons trapped beside one H were relaxed again too. Five of the nine whose filled level lay over r²SCAN's conduction edge or within 0.3 eV of it gave them to the band, but none of 11 deeper ones. With their electrons kept, their levels moved by 0.05 eV (root mean square; 3% of r²SCAN's gap). With the hydroxyl, 13 r²SCAN levels differed in VASP by 0.02 eV (2% of the gap), and 11 lay on average 0.57 eV over the RPA's, HSE06's 0.36 over, DD-PBE0's 0.04 under and HISS's 0.06 over (19, 12, 1 and 2% of G₀W₀'s gap). The correction for images puts its whole charge at the H, which by a model of two point charges lowers its level by about 0.02 eV.", "diffusion": "The following tests are of the same methods in amorphous In–Ga–Zn oxides, and not in this film. In six cells of different compositions, r²SCAN's search went on with more starts at every O and about 70% more hops, but within its limits on which minima it pairs. That moved the barrier by at most 0.04 eV (3%), and D at 300 °C by at most 0.4 of a decade. An anneal by a learned potential, of 32 ps at up to 900 K, then led to a deeper site in two, by 0.12 and 0.18 eV (9 and 15% of the barrier, and about a decade in D), or in all six, by up to 0.5, if changes that span the cell count. In 14 cells the lowest site and the two weightiest saddles were converged again in a cell eight times as large, in r²SCAN at the lower cutoff and with no new search. The heights of 27 saddles moved by 0.12 eV (root mean square; 9% of the mean barrier), and by up to 0.3, while 1 didn't converge. None of those cells was of lowered density. Some of a site's depth in a hybrid may be a gain of the film's that r²SCAN lacks. The remaining tests were of single hops in such films. At the full cutoff and with opposite finite differences, 12 hops' r²SCAN prefactors moved by 0.08 of a decade (root mean square; 20%), but the harmonic approximation itself wasn't tested. At the same structures, 31 r²SCAN barriers differed in VASP by 0.05 eV (root mean square; 6%). Against the RPA at the same structures, 36 barriers of defects with H were on average 12% lower in r²SCAN, and 7 to 8% in HSE06 and DD-PBE0, while HISS's scattered by 12%. For 24 of bare vacancies, the root mean square difference was 5% in HSE06 and DD-PBE0, 10% in r²SCAN and 14% in HISS."}, "lab_check": {"sites": "Nothing that this method gives for defects in this film has been checked against measurements. Against six measured amorphous oxides with Sn or Mg, HSE06's gaps were on average 31% too narrow, and HISS's and DD-PBE0's 12 and 15% off (root mean squares). What follows is of the same method in oxides of In, Ga and Zn alone. We found no measured thermodynamic level or formation energy of this defect in an amorphous film, so those and their trends with composition are unchecked. r²SCAN and HSE06 make H a shallow donor in crystalline ZnO, In₂O₃ and β-Ga₂O₃, as H or muonium is observed to be, while DD-PBE0 and HISS put its (+1/−1) level 0.3 eV under β-Ga₂O₃'s conduction edge. In dense amorphous InGaZnO₄ each method makes the lowest H⁺ stabler than the lowest H⁻ up to the conduction edge, in all eight cells, and in HSE06 no neutral atom was stable at any of 58 sites, as measured carriers and muons imply. A hydroxyl beside two trapped electrons, which was searched after that check, is stabler than the cell's lowest H⁺ at the edge in one of them in DD-PBE0 and HISS, and in none in r²SCAN or HSE06. With no bar set, H⁻'s filled level there (at the 50 or so sites where it stood out from the valence band) was on average 27% shallower in HSE06 than a measured state that grows with H but may be OH's, and 3 to 6% deeper in HISS and DD-PBE0. Five of hydrogen's harmonic wavenumbers in crystalline ZnO and In₂O₃ were 5.3% from measured ones in r²SCAN (root mean square, with the stretches' anharmonicity taken out), which just misses our bar of 5%. HSE06's gap of amorphous InGaZnO₄ is 21% under measured ones, and DD-PBE0's and HISS's are 8 to 9% over.", "diffusion": "Nothing that this method gives for defects in this film has been checked against measurements. Against six measured amorphous oxides with Sn or Mg, HSE06's gaps were on average 31% too narrow, and HISS's and DD-PBE0's 12 and 15% off (root mean squares). What follows is of the same method in oxides of In, Ga and Zn alone. For H⁺ in crystalline In₂O₃, HSE06's diffusivity at 450 °C was 6 times the measured one, within our bar of 30 times, but its activation energy was 44% (0.21 eV) too high, which misses our bar of 25%. In amorphous InGaZnO₄, HSE06's diffusivity (a geometric mean of eight cells) was off from four measured ones by a factor of 12 (from the logarithms' root mean square), within the bar of 30, being about 12 times too low at 100 °C and 19 times too high at 400. Its activation energy was 54% (0.44 eV) over the slope through those four, which misses the bar of 25%, and the other methods' were 46 to 68% over. The search was widened after the first comparison, in which HSE06 had a factor of 14 and 61%. The four are from one study, by way of a later paper's figure, of films rich in H whose ratio we took to be 1:1:1, and don't lie on one line: deuterium's slope up to 200 °C is 0.89 eV, and H's from 300 °C is 1.29. In crystalline ZnO, where we set no bar as measured slopes disagree, HSE06's diffusivity at 300 °C was about 85 times two measured ones, which traps may lower. Models of films' anneals and transistors' drift that were built on like calculations have missed their tests against measurements."}, "density_g/cm³": 6.47, "cells": 6, "the level (+1/−1) between a cell's lowest forms, with H⁻ alone at −1, from the conduction edge, in eV": {"cells": 6, "mean": {"r²SCAN": 1.37, "HSE06": 1.29, "DD-PBE0": 0.97, "HISS": 0.95, "HSE06, relaxed": 1.24}, "standard_deviation": {"r²SCAN": 0.11, "HSE06": 0.1, "DD-PBE0": 0.1, "HISS": 0.09, "HSE06, relaxed": 0.1}, "least": {"r²SCAN": 1.27, "HSE06": 1.18, "DD-PBE0": 0.87, "HISS": 0.86, "HSE06, relaxed": 1.13}, "most": {"r²SCAN": 1.55, "HSE06": 1.45, "DD-PBE0": 1.13, "HISS": 1.09, "HSE06, relaxed": 1.43}}, "the level (+1/−1) between a cell's lowest forms, with the lower of H⁻ and a hydroxyl beside two trapped electrons, from the conduction edge, in eV": {"cells": 6, "mean": {"r²SCAN": 1.08, "HSE06": 0.95, "DD-PBE0": 0.64, "HISS": 0.67, "HSE06, relaxed": 0.89}, "standard_deviation": {"r²SCAN": 0.11, "HSE06": 0.13, "DD-PBE0": 0.13, "HISS": 0.18, "HSE06, relaxed": 0.14}, "least": {"r²SCAN": 0.89, "HSE06": 0.77, "DD-PBE0": 0.46, "HISS": 0.38, "HSE06, relaxed": 0.74}, "most": {"r²SCAN": 1.19, "HSE06": 1.06, "DD-PBE0": 0.75, "HISS": 0.82, "HSE06, relaxed": 1.02}, "note": "In 5 of those cells it rests on a trap that is shallow in r²SCAN, and half or more of such forms ionised in a larger cell of an In–Ga–Zn oxide."}, "a cell's lowest formation energy at charge +1, with the Fermi level at the conduction edge, in eV": {"cells": 6, "mean": {"r²SCAN": -1.5, "HSE06": -1.45, "DD-PBE0": -1.14, "HISS": -1.19, "HSE06, relaxed": -1.42}, "standard_deviation": {"r²SCAN": 0.21, "HSE06": 0.17, "DD-PBE0": 0.17, "HISS": 0.13, "HSE06, relaxed": 0.18}, "least": {"r²SCAN": -1.8, "HSE06": -1.67, "DD-PBE0": -1.37, "HISS": -1.32, "HSE06, relaxed": -1.66}, "most": {"r²SCAN": -1.19, "HSE06": -1.16, "DD-PBE0": -0.85, "HISS": -0.97, "HSE06, relaxed": -1.12}}, "a cell's lowest formation energy at charge −1 as H⁻, with the Fermi level at the conduction edge, in eV": {"cells": 6, "mean": {"r²SCAN": 1.25, "HSE06": 1.12, "DD-PBE0": 0.8, "HISS": 0.7, "HSE06, relaxed": 1.07}, "standard_deviation": {"r²SCAN": 0.17, "HSE06": 0.13, "DD-PBE0": 0.13, "HISS": 0.13, "HSE06, relaxed": 0.13}, "least": {"r²SCAN": 1.0, "HSE06": 0.94, "DD-PBE0": 0.62, "HISS": 0.57, "HSE06, relaxed": 0.9}, "most": {"r²SCAN": 1.47, "HSE06": 1.26, "DD-PBE0": 0.93, "HISS": 0.86, "HSE06, relaxed": 1.19}}, "the long-range barrier at charge +1, in eV": {"cells": 6, "mean": {"r²SCAN": 1.28, "HSE06": 1.3, "DD-PBE0": 1.31, "HISS": 1.39, "HSE06, relaxed": 1.3}, "standard_deviation": {"r²SCAN": 0.27, "HSE06": 0.22, "DD-PBE0": 0.22, "HISS": 0.17, "HSE06, relaxed": 0.22}, "least": {"r²SCAN": 0.94, "HSE06": 0.99, "DD-PBE0": 0.99, "HISS": 1.14, "HSE06, relaxed": 0.99}, "most": {"r²SCAN": 1.58, "HSE06": 1.53, "DD-PBE0": 1.53, "HISS": 1.56, "HSE06, relaxed": 1.54}}, "D's activation energy from 100 to 400 °C, in eV": {"cells": 6, "mean": {"r²SCAN": 1.22, "HSE06": 1.22, "DD-PBE0": 1.23, "HISS": 1.32, "HSE06, relaxed": 1.22}, "standard_deviation": {"r²SCAN": 0.28, "HSE06": 0.27, "DD-PBE0": 0.27, "HISS": 0.2, "HSE06, relaxed": 0.28}, "least": {"r²SCAN": 0.85, "HSE06": 0.9, "DD-PBE0": 0.9, "HISS": 1.06, "HSE06, relaxed": 0.89}, "most": {"r²SCAN": 1.54, "HSE06": 1.52, "DD-PBE0": 1.53, "HISS": 1.49, "HSE06, relaxed": 1.54}}, "the formation energy at charge +1 at the top of the lowest way of hops across a cell, with the Fermi level at the conduction edge, in eV": {"cells": 6, "mean": {"r²SCAN": -0.22, "HSE06": -0.15, "DD-PBE0": 0.17, "HISS": 0.2, "HSE06, relaxed": -0.12}, "standard_deviation": {"r²SCAN": 0.11, "HSE06": 0.16, "DD-PBE0": 0.16, "HISS": 0.18, "HSE06, relaxed": 0.16}, "least": {"r²SCAN": -0.42, "HSE06": -0.46, "DD-PBE0": -0.15, "HISS": -0.15, "HSE06, relaxed": -0.44}, "most": {"r²SCAN": -0.13, "HSE06": -0.04, "DD-PBE0": 0.28, "HISS": 0.32, "HSE06, relaxed": -0.01}}, "log10 of D, in cm²/s, at 100 °C": {"cells": 6, "mean": {"r²SCAN": -18.1, "HSE06": -18.2, "DD-PBE0": -18.2, "HISS": -19.3, "HSE06, relaxed": -18.2}, "standard_deviation": {"r²SCAN": 3.6, "HSE06": 3.2, "DD-PBE0": 3.2, "HISS": 2.4, "HSE06, relaxed": 3.2}}, "log10 of D, in cm²/s, at 200 °C": {"cells": 6, "mean": {"r²SCAN": -14.6, "HSE06": -14.7, "DD-PBE0": -14.7, "HISS": -15.5, "HSE06, relaxed": -14.7}, "standard_deviation": {"r²SCAN": 2.8, "HSE06": 2.4, "DD-PBE0": 2.4, "HISS": 1.9, "HSE06, relaxed": 2.5}}, "log10 of D, in cm²/s, at 300 °C": {"cells": 6, "mean": {"r²SCAN": -12.3, "HSE06": -12.4, "DD-PBE0": -12.5, "HISS": -13.1, "HSE06, relaxed": -12.4}, "standard_deviation": {"r²SCAN": 2.3, "HSE06": 1.9, "DD-PBE0": 1.9, "HISS": 1.5, "HSE06, relaxed": 2.0}}, "log10 of D, in cm²/s, at 400 °C": {"cells": 6, "mean": {"r²SCAN": -10.8, "HSE06": -10.8, "DD-PBE0": -10.9, "HISS": -11.3, "HSE06, relaxed": -10.8}, "standard_deviation": {"r²SCAN": 1.9, "HSE06": 1.6, "DD-PBE0": 1.6, "HISS": 1.3, "HSE06, relaxed": 1.6}}, "log10 of D at the edge, in cm²/s, at 100 °C": {"cells": 6, "mean": {"r²SCAN": -18.1, "HSE06": -18.2, "DD-PBE0": -18.2, "HISS": -19.3, "HSE06, relaxed": -18.2}, "standard_deviation": {"r²SCAN": 3.6, "HSE06": 3.2, "DD-PBE0": 3.2, "HISS": 2.4, "HSE06, relaxed": 3.2}}, "log10 of D at the edge, in cm²/s, at 200 °C": {"cells": 6, "mean": {"r²SCAN": -14.6, "HSE06": -14.7, "DD-PBE0": -14.7, "HISS": -15.5, "HSE06, relaxed": -14.7}, "standard_deviation": {"r²SCAN": 2.8, "HSE06": 2.4, "DD-PBE0": 2.4, "HISS": 1.9, "HSE06, relaxed": 2.5}}, "log10 of D at the edge, in cm²/s, at 300 °C": {"cells": 6, "mean": {"r²SCAN": -12.3, "HSE06": -12.4, "DD-PBE0": -12.5, "HISS": -13.1, "HSE06, relaxed": -12.4}, "standard_deviation": {"r²SCAN": 2.3, "HSE06": 1.9, "DD-PBE0": 1.9, "HISS": 1.5, "HSE06, relaxed": 2.0}}, "log10 of D at the edge, in cm²/s, at 400 °C": {"cells": 6, "mean": {"r²SCAN": -10.8, "HSE06": -10.8, "DD-PBE0": -10.9, "HISS": -11.3, "HSE06, relaxed": -10.8}, "standard_deviation": {"r²SCAN": 1.9, "HSE06": 1.6, "DD-PBE0": 1.6, "HISS": 1.3, "HSE06, relaxed": 1.6}}, "r²SCAN's_energy_at_charge_+1,_over_its_cell's_mean,_by_the_metals_about_the_O_eV": {"In2Mg": "-0.46, with a standard deviation of 0.31 over the 14 of 14 such O that have a value", "In3": "-0.21, with a standard deviation of 0.31 over the 69 of 69 such O that have a value", "In2Mg2": "-0.19, with a standard deviation of 0.38 over the 38 of 38 such O that have a value", "In3Mg": "0.05, with a standard deviation of 0.37 over the 173 of 175 such O that have a value", "In4": "0.12, with a standard deviation of 0.38 over the 194 of 196 such O that have a value"}}